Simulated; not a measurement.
{"formula": "GdF3", "space_group": "Pnma", "property": "relaxed structure and formation energy", "method": {"name": "r²SCAN", "program": "dft", "known_error": "On oxides and halides in our tests, it missed measured formation enthalpies by 0.07 eV per atom and volumes by 1% on average. Its competing phases and elements may have used any of our builds. Put on one zero, their energies agreed within 0.13 meV per atom in nine of ten, but about one magnetic run in fifty ended in another state."}, "notes": ["A learned potential took the relaxation's first steps, and DFT finished it. No distortion of lower symmetry was looked for, except any that an order of spins or orbitals brings, so the crystal may be unstable against one.", "The hull is built from a list of measured and predicted phases of these elements, in the same method. Most of those were relaxed by a learned potential and then loosely by DFT, which in a few left the potential's cell as it was.", "A label such as F1 counts that element's sites, in the structure's order.", "The formation energy is relative to ferromagnetic hcp Gd and F₂ molecules.", "The gap of a halide in r²SCAN is typically 25 to 35% too narrow, by our tests.", "r²SCAN can choose the wrong magnetic order, or give one to a crystal that really has none."], "caution": "Some of these results are doubtful; see the notes after them.", "structure": {"cell": {"a": 6.561, "b": 6.982, "c": 4.387}, "sites": [["Gd", "4c", 0.1314, 0.25, 0.0647], ["F", "4c", 0.4798, 0.25, 0.9199], ["F", "8d", 0.1653, 0.564, 0.8878]], "relaxed_in": "r²SCAN", "before_relaxation": {"source": "a calculated one from the Open Quantum Materials Database", "space_group": "Pnma", "cell": {"a": 6.439, "b": 6.837, "c": 4.286}, "sites": [["Gd", "4c", 0.1312, 0.25, 0.0662], ["F", "4c", 0.481, 0.25, 0.9208], ["F", "8d", 0.1667, 0.5639, 0.8917]]}}, "values": {"formation_energy_eV_per_atom": -4.412, "energy_above_hull_meV_per_atom": 0, "cohesive_energy_eV_per_atom": 6.08, "band_gap_eV": 6.29, "gap_is_direct": false, "least_direct_gap_eV": 6.45, "density_g_per_cm3": 7.08, "volume_Å3_per_atom": 12.56, "magnetic_order": "ferromagnetic", "kind_of_order_is_decided_in_this_method": false, "net_moment_μB_per_formula_unit": 7.0, "dimensions_of_bonding": 3, "is_polar": false, "nearest_neighbours_Å": {"Gd–F": 2.34}, "neighbours": {"Gd": "9 F at 2.34 to 2.47 Å", "F1": "3 Gd (1 at 2.35, 1 at 2.37 and 1 at 2.47 Å)", "F2": "3 Gd (2 at 2.34 and 1 at 2.35 Å)"}, "shortest_distances_of_other_pairs_Å": {"Gd–Gd": 3.66}, "lowest_mixture_of_other_formulas": [{"formula": "Gd4F15", "space_group": "R-3c", "share_of_atoms": 0.95, "formation_energy_eV_per_atom": -3.535, "structure_is_by_analogy": true}, {"formula": "Gd", "share_of_atoms": 0.05}], "energy_above_that_mixture_meV_per_atom": -1053}, "measured": ["Measured on GdF3 (Pnma): band gap 11.0 eV (film).", "Measured: density 7.05 g/cm³.", "Measured: density 7 g/cm³ (293 K).", "Measured: formation enthalpy -1699 kJ/mol (orthorhombic, 298 K).", "Measured: formation enthalpy -404 kcal/mol, or -4.38 eV/atom (298 K).", "Measured: saturation moment per atom 1.75 μB (powder, 2 K, VSM magnetometry)."], "notes_on_the_results": {"notes": ["The lowest orders that were compared lie within 1 meV per magnetic atom of each other, so in this method the crystal would order only below about 10 K, if at all, unless other pairs of spins couple more strongly.", "Through its 9 F, Gd shares faces with 2 Gd, edges with 2 Gd, and corners with 8 Gd.", "Another structure of this formula, one built by analogy with a form of YF₃, in space group P-3c1, lies 14 meV per atom above the crystal.", "The relaxed crystal is itself among the listed phases, one built by analogy with a form of SmF₃.", "The magnetic order is undecided, since the lowest states are too close to rank with confidence.", "The gap depends on the order: in r²SCAN and on the same k-points, another state, with opposed spins and no net moment, has a gap that is 0.13 eV wider.", "The band gap runs from the top of the valence bands at Γ in the majority spin to the bottom of the conduction bands at a point near k = (0.08, 0, 0.27) in the other. The least direct gap within one spin lies at the zone-boundary point k = (0, 0, 0.5). Here k is in the reciprocal axes of the conventional cell."]}, "run_times": {"relaxation_and_ground_state": ["r²SCAN single point, 9 runs (16 atoms, spin-polarised): from 14 s to 23 s (both of those: 48 k-points, light settings) on 4 vCPUs (AMD EPYC), summing to 2.7 min.", "r²SCAN single point, 11 runs (spin-polarised): from 8 s (32 atoms, 24 k-points, light settings) to 25 s (16 atoms, 180 k-points) on 16 vCPUs, summing to 2.3 min.", "r²SCAN relaxation (16 atoms, 48 k-points, spin-polarised, 6 steps): 12 s on 16 vCPUs (AMD EPYC).", "r²SCAN single point with band energies, 3 runs (16 atoms, 180 k-points, spin-polarised): from 13 s (bands at 7 k-points) to 21 s (bands at 43 k-points) on 16 vCPUs (AMD EPYC), summing to 54 s.", "Together these used 65 vCPU-minutes."]}}